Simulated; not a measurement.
{"formula": "Sc3Hf3MnSb2", "space_group": "P-62m", "property": "magnetocrystalline anisotropy and orbital moments", "method": {"name": "r²SCAN with spin–orbit coupling, in the projected form, by second variation, summed by tetrahedra", "program": "dft", "known_error": "On 20 ferromagnetic metals in our tests, given their measured structures and orders, it had the measured easy direction for 16 and the anisotropy constant within a factor of two for 10, but another order can reverse its sign. r²SCAN has no unique form for spins that can tilt. On 60 random magnets with small cells, in the DFT code but with smearing, older PAW data and coarser k-meshes, the spin–orbit part in its multicollinear form, which we trust less, differed from the projected form's by a median of 21%, and had the other sign for 6. In the projected form, second variation came within 10% of self-consistent runs for 56 of the 58 of those that had both."}, "notes": ["These values belong to the calculated collinear order, which may well not be the real one, and another order would have others.", "With so heavy an element, second variation can be a third off a self-consistent result.", "The anisotropy is for 0 K, and includes the dipolar energy. We haven't tested the orbital moments against measurements.", "The remaining notes are on the crystal's structure and ground state.", "r²SCAN can give a metal moments that are too large, or that the real one lacks, and can choose the wrong order."], "structure": {"cell": {"a": 7.618, "c": 3.949}, "sites": [["Sc", "3f", 0.3959, 0, 0], ["Hf", "3g", 0.7693, 0, 0.5], ["Mn", "1a", 0, 0, 0], ["Sb", "2d", "1/3", "2/3", 0.5]], "relaxed_in": "r²SCAN", "starting_structure": "a calculated one from the Open Quantum Materials Database"}, "values": {"anisotropy_constant_MJ_per_m3": 0.45, "anisotropy_energy_meV_per_magnetic_atom": 0.56, "easy_axis": "c", "direction_is_clear_of_the_k_point_error": true, "spin_magnetisation_T": 0.14, "orbital_moments_μB": {"spins along c": {"Sc": 0.005, "Hf": -0.001, "Mn": -0.036}, "spins along a": {"Sc": 0.014, "Hf": -0.002, "Mn": -0.034}}}, "ground_state": {"method": "r²SCAN", "program": "dft", "energy_above_hull_meV_per_atom": 50, "magnetic_order": "ferromagnetic"}, "notes_on_the_results": {"notes": ["Spin–orbit coupling is added to the collinear state by second variation. In r²SCAN the spin moments within atomic spheres are Hf −0.07, Mn 2.66 μB.", "The easy axis is c. Spins at right angles to it, along a, cost 0.56 meV per magnetic atom more, so K = 0.45 MJ/m³, to within about 0.19 from the k-points and how they are summed.", "In meV per magnetic atom, the energy along a less that along c is made of +1.03 from spin–orbit coupling in second variation with smearing, −0.48 from removing the smearing and +0.01 from the dipolar fields between the atoms (without a sample's shape). Half the change in each element's spin–orbit energy is Sc −0.02, Hf +0.91, Mn +0.07, Sb +0.06. That splits what two elements cause together equally between them, and would add up to the first part if second order were exact.", "Orbital moments are means over a site's atoms, projected on orthogonalised (Löwdin) atomic orbitals, in second variation, and positive where parallel to the atom's spin.", "The anisotropy field 2|K|/M would be 8.1 T and the hardness 5.38, but no field, magnetic hardness or energy product is given as a value where μ₀M is under 0.2 T.", "The dipolar part is summed over the spin density of the run without spin–orbit coupling. It leaves out each atom's field on itself, taking an atom to be all the points that lie nearest to it.", "In its projected form, r²SCAN sees the spin density only along the direction that is being tested, so a tilt of the spins away from that direction has no exchange field.", "The finest k-mesh has 6,750 points. The directions' energies are summed on it by tetrahedra, which have no smearing but converge more slowly with the k-mesh. The density, the spin and orbital moments and the elements' shares have a Gaussian smearing of 0.1 eV. The PAW data and the cutoff, of 528 eV, are the defaults of the DFT code."]}, "run_times": {"this_property": ["r²SCAN single point (9 atoms, 250 k-points, spin-polarised): 54 s on 4 vCPUs (Intel Xeon).", "NumPy and SciPy, dipolar sum over the spin density: 7 s on 4 vCPUs (Intel Xeon).", "r²SCAN single point with force-theorem magnetic anisotropy, continued from the converged state, 2 runs (9 atoms, 250 k-points, spin-polarised): 5.4 min (2,000-point k-mesh for the non-self-consistent bands) and 11 min (6,750-point k-mesh for the non-self-consistent bands) on 4 vCPUs (Intel Xeon).", "Together these used 71 vCPU-minutes."]}}